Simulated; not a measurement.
{"material": "amorphous SiO₂/largely crystalline HfO₂ with an oxide layer of 50% Ac and 50% Tl, at 3.6×10¹⁴ cations/cm²", "family": "thinner and thicker dipole layers between amorphous silica and largely crystalline hafnia", "design": {"dopant": "Ac", "codopant": "Tl", "share": 50, "cations": 4}, "added_cations_1e14_per_cm2": {"Ac": 1.81, "Tl": 1.81}, "method": "Learned potentials made this structure. NEP89 quenched the two films, and PET-MAD relaxed them, and then, with every mass set to 25 u, melted the middle of the stack at 5000 K, held it at 3200 K for 4.5 ps, cooled it to 1400 K in 9 ps and then to 100 K, and relaxed it. r²SCAN at 500 eV (PAW, Γ point, dipole correction) then relaxed it for up to 12 steps, towards 0.12 eV/Å. Atoms tagged 0 stayed where the potentials put them, and those tagged 2 moved as one body. The undoped stacks' and crystalline oxides' values were calculated beforehand in the DFT code, with the same PAW files. A threshold shift is the vacuum step of a blank, which is the same stack with a layer of HfO₂, less this stack's. The blank's layer has as many cations as this one. What HSE06 adds to the blank is taken from a blank with eight. No cell was tested for whether bonds still join the silica to the hafnia.", "check_against_measurements": "At this dose the method failed its check. With La, Al and Y, mean shifts from the blank were 0.165 V off, where predicting no shift gives 0.166, though the three came out in the measured order. From the stack with no layer, which wasn't the check's zero, they were 0.05 V off. The measured values were interpolated or scaled from other doses, and the other elements and quantities are unchecked at this one. No measured shift was compared for Ac. No measured shift was compared for Tl.", "limits": "There is no silicon channel, gate metal or fixed charge, and the layer was put at the interface by hand. The potentials have no explicit long-range electrostatics. PET-MAD's energies favour large dipoles more than r²SCAN's do, so it probably exaggerates differences between layers. The slab's free faces can set its gap. The melt's height is fixed by an assumed volume for each oxide, which the added thickness mostly repeats.", "note": "This is one small glass. Its step scatters from glass to glass by 0.6 to 1.2 V, depending on the layer, so only the mean of many is a prediction. A state's shares are as the DFT code divides it among the atoms, and another division would give other shares.", "zero_of_the_shifts": "The blank only adds HfO₂ to HfO₂, which should shift nothing, yet its vacuum step lies 0.21 ± 0.05 V from that of the stack with no layer, for an unknown cause. So the zero of these shifts is unsure by about that much, and those from the blank were mostly more negative than the measured ones.", "threshold_shift_of_all_cells_V": {"mean": -0.551, "standard_error": 0.073, "cells": 127, "mean_from_the_stack_with_no_layer": -0.332}, "r2SCAN": {"vacuum_step_hafnia_less_silica_eV": -0.437, "slab_gap_eV": 4.229, "highest_filled_state_shares": {"Si": 0.01, "O": 0.75, "Hf": 0.04, "Tl": 0.18, "Ac": 0.02}, "lowest_empty_state_shares": {"Si": 0.05, "O": 0.46, "Hf": 0.07, "Tl": 0.33, "Ac": 0.09}, "threshold_shift_V": -1.15, "largest_force_left_eV_per_angstrom": 0.57, "dopants": {"Ac": {"effective_coordination_number": 4.48, "oxygen_bond_angstrom": 2.447, "share_of_its_oxygens_on_Si": 0.3, "share_of_its_oxygens_on_Hf": 0.8}, "Tl": {"effective_coordination_number": 4.76, "oxygen_bond_angstrom": 2.824, "share_of_its_oxygens_on_Si": 0.58, "share_of_its_oxygens_on_Hf": 0.5}}, "Si_O_Si_bridges": 45, "oxygens_on_one_Si": 6, "O_O_bonds": 0}, "structure_from_the_learned_potentials": {"cell_angstrom": [10.5, 10.5, 28.0], "elements": "Si Si Si Si O Si O O O O O O O O Si O Si O O O O Si Si O Si O Si Si O Si O Si O O Si O O Si Si O Si O O O Si O Si O O O O O O O O Si O O O Si O O O O O O Si O O O Si O O O O Hf Hf Hf O O Hf O Hf O Hf O O Hf O O Hf Hf O O Hf Hf O O Hf Hf O O O O Hf O O Hf O Hf O O Hf O O O O O O O Hf O O O O Hf Hf O O O O O Hf Hf O O O O O O O O Hf Hf Tl O Tl Ac O O Ac O", "tags": "10110101010010101001100110010000001010010001110011011111001011010101111012222222211112211112212111111122111221212121221211121121221112221212222211111111", "positions_angstrom": [[5.434, 9.854, 12.817], [0.029, 0.477, 6.238], [4.481, 1.133, 10.775], [1.507, 0.999, 9.913], [0.359, 4.674, 5.598], [10.213, 3.457, 10.753], [9.82, 3.483, 7.621], [8.423, 1.05, 12.1], [0.684, 6.24, 7.808], [6.94, 9.326, 12.212], [0.181, 1.954, 5.586], [3.672, 9.9, 7.89], [10.411, 7.282, 10.232], [10.15, 7.222, 5.61], [4.574, 3.87, 9.545], [7.643, 7.976, 5.687], [10.358, 6.01, 9.196], [6.54, 6.491, 7.486], [8.519, 3.264, 5.318], [5.092, 10.377, 9.96], [1.509, 8.224, 12.161], [5.299, 6.483, 8.497], [2.772, 0.63, 7.288], [4.604, 4.479, 12.95], [8.316, 10.151, 11.446], [7.267, 3.893, 7.54], [9.726, 9.904, 8.759], [3.383, 4.972, 12.017], [4.418, 3.445, 7.989], [9.18, 8.419, 6.114], [9.658, 9.838, 5.438], [4.358, 3.107, 6.419], [4.987, 6.878, 5.407], [2.139, 1.494, 8.516], [0.952, 3.711, 13.471], [1.559, 10.446, 6.446], [4.167, 8.92, 12.396], [0.732, 6.16, 6.178], [6.57, 6.749, 5.897], [5.281, 7.969, 9.117], [3.713, 6.039, 6.07], [9.44, 8.628, 7.733], [3.912, 6.239, 7.674], [5.155, 2.499, 10.24], [4.254, 9.201, 9.218], [3.507, 6.546, 11.642], [8.556, 4.02, 8.495], [9.779, 0.637, 7.682], [5.061, 0.893, 12.286], [9.777, 6.829, 12.891], [2.232, 6.563, 5.677], [0.53, 2.106, 10.492], [5.483, 5.238, 9.543], [9.427, 9.054, 12.04], [8.732, 3.323, 9.987], [10.491, 7.763, 11.792], [7.074, 5.351, 5.247], [8.817, 5.601, 8.818], [10.162, 3.636, 12.379], [9.993, 3.36, 6.009], [0.434, 4.748, 10.063], [2.854, 0.946, 10.867], [3.708, 4.437, 5.722], [0.618, 10.126, 9.646], [3.584, 1.677, 6.33], [1.963, 4.772, 12.753], [7.146, 3.866, 5.915], [3.34, 4.207, 10.546], [3.01, 8.649, 10.089], [8.48, 9.98, 9.826], [3.034, 8.063, 11.601], [5.812, 2.971, 5.685], [7.354, 2.632, 18.192], [0.7, 6.64, 22.7], [7.703, 6.64, 22.693], [4.203, 0.021, 21.223], [5.952, 2.685, 22.323], [7.702, 0.023, 21.224], [5.952, 4.156, 20.93], [9.454, 6.684, 20.738], [9.451, 2.685, 22.33], [9.179, 0.291, 16.94], [5.91, 1.258, 18.618], [7.708, 5.526, 19.033], [2.589, 1.32, 18.384], [5.954, 6.684, 20.737], [9.453, 4.156, 20.939], [7.664, 9.411, 17.077], [6.04, 0.088, 17.004], [6.25, 7.891, 16.861], [9.326, 1.456, 18.508], [7.703, 5.271, 21.22], [7.698, 3.833, 22.75], [0.68, 5.436, 19.08], [0.703, 5.273, 21.226], [5.532, 5.286, 14.657], [4.149, 5.467, 19.141], [9.44, 5.75, 16.989], [8.142, 7.843, 13.557], [0.638, 4.511, 16.93], [7.71, 0.215, 19.106], [4.406, 2.598, 18.321], [2.449, 1.436, 20.74], [2.451, 9.409, 20.939], [7.82, 4.335, 17.217], [0.711, 0.734, 18.952], [5.391, 10.051, 14.378], [0.7, 0.023, 21.226], [5.954, 1.433, 20.74], [5.963, 6.807, 18.534], [2.448, 6.687, 20.742], [2.367, 5.718, 17.056], [4.202, 5.272, 21.221], [5.827, 5.245, 17.228], [4.204, 6.638, 22.696], [6.8, 6.531, 13.651], [9.451, 9.407, 20.934], [4.203, 3.83, 22.748], [1.703, 2.29, 13.61], [5.953, 9.405, 20.933], [3.909, 4.316, 17.448], [7.996, 8.09, 18.578], [8.362, 8.785, 15.218], [0.702, 1.39, 22.701], [7.241, 4.234, 15.359], [9.584, 6.882, 18.667], [2.452, 2.685, 22.326], [2.07, 3.157, 17.539], [7.701, 9.082, 22.751], [0.699, 9.083, 22.751], [4.153, 0.195, 19.129], [4.084, 7.859, 18.384], [2.35, 6.896, 18.707], [2.451, 7.935, 22.327], [4.203, 9.08, 22.75], [0.702, 3.833, 22.753], [2.883, 0.558, 16.547], [7.702, 1.39, 22.7], [0.736, 7.981, 18.35], [4.201, 1.388, 22.695], [2.452, 4.158, 20.937], [9.452, 1.436, 20.744], [5.953, 7.934, 22.323], [9.451, 7.934, 22.323], [10.222, 0.404, 14.725], [0.533, 4.194, 14.956], [7.434, 3.182, 12.708], [3.708, 1.756, 14.632], [4.319, 6.682, 15.122], [4.352, 3.733, 15.576], [4.202, 8.76, 16.147], [9.706, 3.191, 17.512]]}, "structure_after_r2SCAN": {"cell_angstrom": [10.5, 10.5, 28.0], "elements": "Si Si Si Si O Si O O O O O O O O Si O Si O O O O Si Si O Si O Si Si O Si O Si O O Si O O Si Si O Si O O O Si O Si O O O O O O O O Si O O O Si O O O O O O Si O O O Si O O O O Hf Hf Hf O O Hf O Hf O Hf O O Hf O O Hf Hf O O Hf Hf O O Hf Hf O O O O Hf O O Hf O Hf O O Hf O O O O O O O Hf O O O O Hf Hf O O O O O Hf Hf O O O O O O O O Hf Hf Tl O Tl Ac O O Ac O", "tags": "10110101010010101001100110010000001010010001110011011111001011010101111012222222211112211112212111111122111221212121221211121121221112221212222211111111", "positions_angstrom": [[5.457, 9.753, 12.745], [0.029, 0.477, 6.238], [4.44, 1.134, 10.829], [1.496, 0.977, 9.907], [0.359, 4.674, 5.598], [10.133, 3.386, 10.686], [9.82, 3.483, 7.621], [8.234, 0.968, 12.117], [0.684, 6.24, 7.808], [6.863, 9.182, 11.993], [0.181, 1.954, 5.586], [3.672, 9.9, 7.89], [10.438, 7.24, 10.233], [10.15, 7.222, 5.61], [4.52, 3.872, 9.54], [7.643, 7.976, 5.687], [10.366, 5.98, 9.196], [6.54, 6.491, 7.486], [8.519, 3.264, 5.318], [5.063, 10.405, 9.974], [1.437, 8.212, 12.204], [5.299, 6.483, 8.497], [2.772, 0.63, 7.288], [4.369, 4.456, 12.711], [8.254, 10.095, 11.404], [7.267, 3.893, 7.54], [9.726, 9.904, 8.759], [3.138, 4.987, 11.818], [4.418, 3.445, 7.989], [9.18, 8.419, 6.114], [9.658, 9.838, 5.438], [4.358, 3.107, 6.419], [4.987, 6.878, 5.407], [2.139, 1.494, 8.516], [0.782, 3.761, 13.349], [1.559, 10.446, 6.446], [4.072, 8.92, 12.432], [0.732, 6.16, 6.178], [6.57, 6.749, 5.897], [5.251, 7.973, 9.121], [3.713, 6.039, 6.07], [9.44, 8.628, 7.733], [3.912, 6.239, 7.674], [5.072, 2.526, 10.308], [4.234, 9.216, 9.236], [3.365, 6.541, 11.392], [8.556, 4.02, 8.495], [9.779, 0.637, 7.682], [5.033, 0.82, 12.336], [9.642, 6.747, 12.813], [2.232, 6.563, 5.677], [0.457, 2.04, 10.444], [5.453, 5.233, 9.546], [9.368, 9.008, 11.995], [8.658, 3.262, 9.932], [10.426, 7.721, 11.799], [7.074, 5.351, 5.247], [8.817, 5.601, 8.818], [9.999, 3.56, 12.278], [9.993, 3.36, 6.009], [0.383, 4.662, 9.997], [2.814, 0.947, 10.891], [3.708, 4.437, 5.722], [0.626, 10.095, 9.62], [3.584, 1.677, 6.33], [1.704, 4.851, 12.53], [7.146, 3.866, 5.915], [3.175, 4.208, 10.357], [2.972, 8.733, 10.11], [8.472, 9.985, 9.787], [2.95, 8.062, 11.592], [5.812, 2.971, 5.685], [6.549, 2.877, 17.975], [-0.205, 6.903, 22.188], [6.798, 6.903, 22.181], [3.298, 0.284, 20.71], [5.047, 2.949, 21.811], [6.797, 0.286, 20.712], [5.047, 4.419, 20.418], [8.549, 6.948, 20.225], [8.546, 2.948, 21.817], [8.157, 0.607, 16.322], [5.044, 1.466, 18.122], [6.799, 5.795, 18.541], [1.682, 1.512, 17.867], [5.048, 6.947, 20.225], [8.548, 4.419, 20.427], [6.718, 9.644, 16.289], [5.089, 0.461, 16.412], [5.284, 8.136, 16.3], [8.406, 1.607, 17.995], [6.798, 5.534, 20.708], [6.793, 4.096, 22.238], [-0.224, 5.722, 18.581], [-0.202, 5.536, 20.713], [4.905, 5.514, 14.41], [3.317, 5.758, 18.632], [8.548, 5.895, 16.512], [7.927, 7.7, 13.403], [-0.207, 4.727, 16.592], [6.791, 0.393, 18.581], [3.662, 2.709, 17.306], [1.544, 1.7, 20.228], [1.546, 9.672, 20.427], [6.987, 4.451, 16.858], [-0.194, 0.888, 18.418], [5.699, 9.726, 14.3], [-0.205, 0.286, 20.714], [5.049, 1.696, 20.228], [5.087, 7.107, 17.999], [1.543, 6.95, 20.23], [1.492, 6.011, 16.586], [3.297, 5.535, 20.709], [5.002, 5.545, 16.673], [3.299, 6.901, 22.183], [6.531, 6.437, 13.534], [8.546, 9.671, 20.422], [3.298, 4.094, 22.236], [1.627, 2.42, 13.592], [5.048, 9.668, 20.421], [3.003, 4.597, 16.997], [7.064, 8.348, 17.908], [8.041, 8.662, 15.03], [-0.203, 1.654, 22.188], [6.27, 3.962, 15.103], [8.642, 7.161, 18.127], [1.547, 2.948, 21.814], [1.229, 3.467, 17.381], [6.796, 9.345, 22.238], [-0.206, 9.346, 22.239], [3.276, 0.506, 18.655], [3.153, 8.138, 17.76], [1.43, 7.211, 18.205], [1.546, 8.198, 21.815], [3.298, 9.343, 22.237], [-0.203, 4.096, 22.241], [1.994, 0.729, 16.088], [6.797, 1.653, 22.187], [-0.205, 8.252, 17.862], [3.296, 1.652, 22.182], [1.547, 4.421, 20.424], [8.546, 1.699, 20.231], [5.048, 8.197, 21.811], [8.546, 8.197, 21.811], [10.062, 0.428, 14.637], [0.073, 4.32, 14.692], [7.292, 3.288, 12.675], [3.717, 2.03, 14.688], [3.654, 6.958, 14.326], [3.383, 4.233, 15.12], [3.271, 8.913, 15.455], [8.85, 3.351, 17.037]]}, "run_times": ["melt and quench of 2 cells with the learned potential PET-MAD, 64 runs (152 atoms): 2,760 to 8,044 s each on 4 vCPUs (AMD EPYC).", "r²SCAN relaxation, 127 runs (152 atoms): 263 to 1,882 s each on 16 vCPUs (AMD EPYC, Intel Xeon).", "HSE06 single point, 4 runs (152 atoms): 665 to 1,235 s each on 16 vCPUs (AMD EPYC, Intel Xeon)."]}